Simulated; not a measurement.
{"material": "amorphous Ta₀.₉Sc₀.₁O₂.₀₆N₀.₂₃ on GaN", "family": "amorphous insulators on GaN and silicon carbide", "design": {"channel": "GaN", "host": "Ta", "guest": "Sc", "share": 0.1, "nitrogen": 0.1}, "what": "one periodic stack of amorphous Ta₀.₉Sc₀.₁O₂.₀₆N₀.₂₃ and GaN(0001), with two interfaces", "formula": "Ga120Sc3Ta29H18N128O74", "method": "Quenched from the melt with the learned potential PET-MAD, and partly relaxed in r²SCAN with the channel's inner planes held. The barriers use this stack's line-up, HSE06 edges for the channel, and dielectric-dependent PBE0 edges for the vibrating glass. The channel is two mirrored halves, whose backs are capped with hydrogen and face each other across a gap.", "check_against_measurements": {"summary": "Barriers for holes were compared with 18 photoemission values from three groups, mostly of simple oxides on GaN. A change of insulator within one group's values was 0.63 eV off, against 1.03 eV for predicting no change, but among the metal oxides alone it was hardly better than predicting no change. Barriers for electrons failed the same check (1.6 eV off, no better than no change), and oxynitrides, the interface's own dipole and the other properties are unchecked.", "properties": {"barrier for holes": {"bar": "missed, with an error in a change of 0.63 eV, where 0.5 was allowed and predicting no change gives 1.03", "least_change_taken_as_resolved": "0.65 eV"}}, "failed": {"barrier for electrons": "an error in a change of 1.63 eV, against a bar of 0.50 and 1.60 for predicting no change"}}, "known_limit": "Against 12 measured cases on GaN and SiC, ten of this method's conduction edges were within about 0.8 eV, as often high as low. MgO's was about 3 eV too low, and that of an oxide of Al and Ti 1.5 eV too high. So a change in the barrier for electrons between insulators was no better than predicting none.", "caveats": ["By our own rule, a cell is partly crystallised if its cations' strongest Bragg peak is over half a perfect crystal's. Glassy ones have 0.15 to 0.4 of it, and some lie between.", "The hybrid's gaps of these glasses can miss those of real films by about 2 eV either way. Silica's is 9.9 eV against a measured 8.9 (Afanas'ev and Stesmans, 2000), and MgO's barriers on GaN are 2.3 eV for holes and 0.1 for electrons, against a measured 1.2 and 2.8 (Supardan and colleagues, 2019)."], "against_photoemission": "This very pair wasn't compared. In the check's Ta₂O₅ on GaN, the insulator's conduction edge over the channel's valence edge is 0.78 eV above one group's measured value, and the barrier for holes is 0.44 eV above one group's measured value. Nitrogen moves the valence edge, and this design may miss by another amount.", "quench_ps": 13.8, "partly_crystallised": false, "strongest_bragg_peak_of_the_cations": 0.364, "barriers_ev": {"electrons": 1.748, "holes": 0.052}, "r2scan_gap_at_one_k_point_ev": 1.575, "largest_force_left_ev_angstrom": 0.046, "structure_from_learned_potential": {"lattice_angstrom": [[9.567, 5.524, 0.0], [-9.567, 5.524, 0.0], [0.0, 0.0, 46.498]], "sites_fractional": [["Ga", 0.9968, 0.5016, 0.6026], ["Ga", 0.165, 0.8337, 0.6013], ["Ga", 0.9972, 0.0, 0.6044], ["Ga", 0.1681, 0.3394, 0.6025], ["Ga", 0.3362, 0.6683, 0.6034], ["Ga", 0.3328, 0.1666, 0.6011], ["Ga", 0.496, 0.5, 0.6028], ["Ga", 0.6683, 0.8361, 0.6038], ["Ga", 0.4993, 0.9974, 0.6015], ["Ga", 0.6657, 0.3379, 0.6026], ["Ga", 0.8325, 0.6672, 0.6021], ["Ga", 0.8343, 0.165, 0.6036], ["N", 0.1669, 0.6661, 0.5902], ["N", 0.3338, 0.0002, 0.5882], ["N", 0.1644, 0.168, 0.5907], ["N", 0.333, 0.5025, 0.5883], ["N", 0.5022, 0.8332, 0.5888], ["N", 0.4982, 0.3344, 0.5887], ["N", 0.6645, 0.6677, 0.5905], ["N", 0.8325, 0.9998, 0.5892], ["N", 0.6673, 0.1687, 0.591], ["N", 0.8326, 0.5011, 0.5882], ["N", 0.9987, 0.8356, 0.5894], ["N", 0.9977, 0.3344, 0.5896], ["Ga", 0.167, 0.6662, 0.5476], ["Ga", 0.3337, 0.0001, 0.5467], ["Ga", 0.1658, 0.1667, 0.5478], ["Ga", 0.3334, 0.5004, 0.547], ["Ga", 0.5005, 0.8328, 0.5473], ["Ga", 0.5001, 0.3339, 0.5471], ["Ga", 0.6661, 0.667, 0.5478], ["Ga", 0.8331, 0.9998, 0.5475], ["Ga", 0.6672, 0.1672, 0.5479], ["Ga", 0.8334, 0.5001, 0.5469], ["Ga", 0.9997, 0.834, 0.5474], ["Ga", 0.9995, 0.3334, 0.5476], ["N", 0.0, 0.5, 0.5338], ["N", 0.1667, 0.8333, 0.5338], ["N", 0.0, 0.0, 0.5338], ["N", 0.1667, 0.3333, 0.5338], ["N", 0.3333, 0.6667, 0.5338], ["N", 0.3333, 0.1667, 0.5338], ["N", 0.5, 0.5, 0.5338], ["N", 0.6667, 0.8333, 0.5338], ["N", 0.5, 0.0, 0.5338], ["N", 0.6667, 0.3333, 0.5338], ["N", 0.8333, 0.6667, 0.5338], ["N", 0.8333, 0.1667, 0.5338], ["Ga", 0.0, 0.5, 0.4917], ["Ga", 0.1667, 0.8333, 0.4917], ["Ga", 0.0, 0.0, 0.4917], ["Ga", 0.1667, 0.3333, 0.4917], ["Ga", 0.3333, 0.6667, 0.4917], ["Ga", 0.3333, 0.1667, 0.4917], ["Ga", 0.5, 0.5, 0.4917], ["Ga", 0.6667, 0.8333, 0.4917], ["Ga", 0.5, 0.0, 0.4917], ["Ga", 0.6667, 0.3333, 0.4917], ["Ga", 0.8333, 0.6667, 0.4917], ["Ga", 0.8333, 0.1667, 0.4917], ["N", 0.1667, 0.6667, 0.4779], ["N", 0.3333, 1.0, 0.4779], ["N", 0.1667, 0.1667, 0.4779], ["N", 0.3333, 0.5, 0.4779], ["N", 0.5, 0.8333, 0.4779], ["N", 0.5, 0.3333, 0.4779], ["N", 0.6667, 0.6667, 0.4779], ["N", 0.8333, 1.0, 0.4779], ["N", 0.6667, 0.1667, 0.4779], ["N", 0.8333, 0.5, 0.4779], ["N", 0.0, 0.8333, 0.4779], ["N", 1.0, 0.3333, 0.4779], ["Ga", 0.1667, 0.6667, 0.4358], ["Ga", 0.3333, 1.0, 0.4358], ["Ga", 0.1667, 0.1667, 0.4358], ["Ga", 0.3333, 0.5, 0.4358], ["Ga", 0.5, 0.8333, 0.4358], ["Ga", 0.5, 0.3333, 0.4358], ["Ga", 0.6667, 0.6667, 0.4358], ["Ga", 0.8333, 1.0, 0.4358], ["Ga", 0.6667, 0.1667, 0.4358], ["Ga", 0.8333, 0.5, 0.4358], ["Ga", 0.0, 0.8333, 0.4358], ["Ga", 1.0, 0.3333, 0.4358], ["N", 0.0, 0.5, 0.4221], ["N", 0.1667, 0.8333, 0.4221], ["N", 0.0, 0.0, 0.4221], ["N", 0.1667, 0.3333, 0.4221], ["N", 0.3333, 0.6667, 0.4221], ["N", 0.3333, 0.1667, 0.4221], ["N", 0.5, 0.5, 0.4221], ["N", 0.6667, 0.8333, 0.4221], ["N", 0.5, 0.0, 0.4221], ["N", 0.6667, 0.3333, 0.4221], ["N", 0.8333, 0.6667, 0.4221], ["N", 0.8333, 0.1667, 0.4221], ["Ga", 0.0, 0.5, 0.38], ["Ga", 0.1667, 0.8333, 0.38], ["Ga", 0.0, 0.0, 0.38], ["Ga", 0.1667, 0.3333, 0.38], ["Ga", 0.3333, 0.6667, 0.38], ["Ga", 0.3333, 0.1667, 0.38], ["Ga", 0.5, 0.5, 0.38], ["Ga", 0.6667, 0.8333, 0.38], ["Ga", 0.5, 0.0, 0.38], ["Ga", 0.6667, 0.3333, 0.38], ["Ga", 0.8333, 0.6667, 0.38], ["Ga", 0.8333, 0.1667, 0.38], ["N", 0.1667, 0.6667, 0.3662], ["N", 0.3333, 1.0, 0.3662], ["N", 0.1667, 0.1667, 0.3662], ["N", 0.3333, 0.5, 0.3662], ["N", 0.5, 0.8333, 0.3662], ["N", 0.5, 0.3333, 0.3662], ["N", 0.6667, 0.6667, 0.3662], ["N", 0.8333, 1.0, 0.3662], ["N", 0.6667, 0.1667, 0.3662], ["N", 0.8333, 0.5, 0.3662], ["N", 0.0, 0.8333, 0.3662], ["N", 1.0, 0.3333, 0.3662], ["H", 0.3333, 1.0, 0.3443], ["H", 0.1667, 0.1667, 0.3443], ["H", 0.3333, 0.5, 0.3443], ["H", 0.5, 0.8333, 0.3443], ["H", 0.6667, 0.6667, 0.3443], ["H", 0.6667, 0.1667, 0.3443], ["H", 0.8333, 0.5, 0.3443], ["H", 0.0, 0.8333, 0.3443], ["H", 1.0, 0.3333, 0.3443], ["Ga", 0.9996, 0.505, 0.0008], ["Ga", 0.1646, 0.8363, 0.0013], ["Ga", 0.9984, 0.9989, 0.9993], ["Ga", 0.1668, 0.3346, 0.0069], ["Ga", 0.3305, 0.6694, 0.0008], ["Ga", 0.3346, 0.1667, 0.999], ["Ga", 0.4993, 0.4995, 0.0], ["Ga", 0.6638, 0.8315, 0.0], ["Ga", 0.4973, 0.9986, 0.0012], ["Ga", 0.6651, 0.3348, 0.9977], ["Ga", 0.8354, 0.6685, 0.0008], ["Ga", 0.8306, 0.1662, 0.9991], ["N", 0.1644, 0.6688, 0.0144], ["N", 0.332, 0.0016, 0.0149], ["N", 0.1668, 0.167, 0.0132], ["N", 0.3337, 0.5024, 0.014], ["N", 0.4985, 0.832, 0.0142], ["N", 0.5003, 0.3337, 0.0137], ["N", 0.6654, 0.6657, 0.0135], ["N", 0.8315, 0.001, 0.0126], ["N", 0.6656, 0.1683, 0.013], ["N", 0.8301, 0.4986, 0.0139], ["N", 0.9988, 0.836, 0.0153], ["N", 0.9988, 0.3344, 0.0135], ["Ga", 0.1663, 0.6673, 0.0562], ["Ga", 0.3332, 0.0003, 0.0562], ["Ga", 0.167, 0.1646, 0.0562], ["Ga", 0.3353, 0.5019, 0.0567], ["Ga", 0.5002, 0.8335, 0.056], ["Ga", 0.5007, 0.3331, 0.0554], ["Ga", 0.6669, 0.6666, 0.0557], ["Ga", 0.8332, 0.0001, 0.0553], ["Ga", 0.6663, 0.1675, 0.0553], ["Ga", 0.8321, 0.4995, 0.0557], ["Ga", 1.0, 0.8335, 0.0563], ["Ga", 0.9982, 0.3333, 0.0565], ["N", 0.0, 0.5, 0.0696], ["N", 0.1667, 0.8333, 0.0696], ["N", 0.0, 0.0, 0.0696], ["N", 0.1667, 0.3333, 0.0696], ["N", 0.3333, 0.6667, 0.0696], ["N", 0.3333, 0.1667, 0.0696], ["N", 0.5, 0.5, 0.0696], ["N", 0.6667, 0.8333, 0.0696], ["N", 0.5, 0.0, 0.0696], ["N", 0.6667, 0.3333, 0.0696], ["N", 0.8333, 0.6667, 0.0696], ["N", 0.8333, 0.1667, 0.0696], ["Ga", 0.0, 0.5, 0.1117], ["Ga", 0.1667, 0.8333, 0.1117], ["Ga", 0.0, 0.0, 0.1117], ["Ga", 0.1667, 0.3333, 0.1117], ["Ga", 0.3333, 0.6667, 0.1117], ["Ga", 0.3333, 0.1667, 0.1117], ["Ga", 0.5, 0.5, 0.1117], ["Ga", 0.6667, 0.8333, 0.1117], ["Ga", 0.5, 0.0, 0.1117], ["Ga", 0.6667, 0.3333, 0.1117], ["Ga", 0.8333, 0.6667, 0.1117], ["Ga", 0.8333, 0.1667, 0.1117], ["N", 0.1667, 0.6667, 0.1255], ["N", 0.3333, 1.0, 0.1255], ["N", 0.1667, 0.1667, 0.1255], ["N", 0.3333, 0.5, 0.1255], ["N", 0.5, 0.8333, 0.1255], ["N", 0.5, 0.3333, 0.1255], ["N", 0.6667, 0.6667, 0.1255], ["N", 0.8333, 1.0, 0.1255], ["N", 0.6667, 0.1667, 0.1255], ["N", 0.8333, 0.5, 0.1255], ["N", 0.0, 0.8333, 0.1255], ["N", 1.0, 0.3333, 0.1255], ["Ga", 0.1667, 0.6667, 0.1676], ["Ga", 0.3333, 1.0, 0.1676], ["Ga", 0.1667, 0.1667, 0.1676], ["Ga", 0.3333, 0.5, 0.1676], ["Ga", 0.5, 0.8333, 0.1676], ["Ga", 0.5, 0.3333, 0.1676], ["Ga", 0.6667, 0.6667, 0.1676], ["Ga", 0.8333, 1.0, 0.1676], ["Ga", 0.6667, 0.1667, 0.1676], ["Ga", 0.8333, 0.5, 0.1676], ["Ga", 0.0, 0.8333, 0.1676], ["Ga", 1.0, 0.3333, 0.1676], ["N", 0.0, 0.5, 0.1813], ["N", 0.1667, 0.8333, 0.1813], ["N", 0.0, 0.0, 0.1813], ["N", 0.1667, 0.3333, 0.1813], ["N", 0.3333, 0.6667, 0.1813], ["N", 0.3333, 0.1667, 0.1813], ["N", 0.5, 0.5, 0.1813], ["N", 0.6667, 0.8333, 0.1813], ["N", 0.5, 0.0, 0.1813], ["N", 0.6667, 0.3333, 0.1813], ["N", 0.8333, 0.6667, 0.1813], ["N", 0.8333, 0.1667, 0.1813], ["Ga", 0.0, 0.5, 0.2234], ["Ga", 0.1667, 0.8333, 0.2234], ["Ga", 0.0, 0.0, 0.2234], ["Ga", 0.1667, 0.3333, 0.2234], ["Ga", 0.3333, 0.6667, 0.2234], ["Ga", 0.3333, 0.1667, 0.2234], ["Ga", 0.5, 0.5, 0.2234], ["Ga", 0.6667, 0.8333, 0.2234], ["Ga", 0.5, 0.0, 0.2234], ["Ga", 0.6667, 0.3333, 0.2234], ["Ga", 0.8333, 0.6667, 0.2234], ["Ga", 0.8333, 0.1667, 0.2234], ["N", 0.1667, 0.6667, 0.2372], ["N", 0.3333, 1.0, 0.2372], ["N", 0.1667, 0.1667, 0.2372], ["N", 0.3333, 0.5, 0.2372], ["N", 0.5, 0.8333, 0.2372], ["N", 0.5, 0.3333, 0.2372], ["N", 0.6667, 0.6667, 0.2372], ["N", 0.8333, 1.0, 0.2372], ["N", 0.6667, 0.1667, 0.2372], ["N", 0.8333, 0.5, 0.2372], ["N", 0.0, 0.8333, 0.2372], ["N", 1.0, 0.3333, 0.2372], ["H", 0.3333, 1.0, 0.2591], ["H", 0.1667, 0.1667, 0.2591], ["H", 0.3333, 0.5, 0.2591], ["H", 0.5, 0.8333, 0.2591], ["H", 0.6667, 0.6667, 0.2591], ["H", 0.6667, 0.1667, 0.2591], ["H", 0.8333, 0.5, 0.2591], ["H", 0.0, 0.8333, 0.2591], ["H", 1.0, 0.3333, 0.2591], ["N", 0.673, 0.3468, 0.9545], ["Ta", 0.3482, 0.3547, 0.7831], ["Ta", 0.159, 0.808, 0.8842], ["O", 0.4381, 0.6352, 0.913], ["O", 0.0408, 0.0469, 0.8096], ["O", 0.1801, 0.8565, 0.6405], ["Ta", 0.9923, 0.841, 0.9382], ["N", 0.4824, 0.3402, 0.7508], ["O", 0.1729, 0.3834, 0.6411], ["O", 0.4925, 0.0652, 0.7305], ["O", 0.2265, 0.1561, 0.8613], ["O", 0.9352, 0.48, 0.7847], ["O", 0.2984, 0.8179, 0.9164], ["Sc", 0.9911, 0.3376, 0.6641], ["O", 0.7816, 0.6443, 0.7441], ["O", 0.0112, 0.9412, 0.7504], ["O", 0.6625, 0.3751, 0.6413], ["N", 0.9743, 0.6973, 0.9045], ["Ta", 0.4977, 0.3401, 0.9391], ["O", 0.8338, 0.1957, 0.9596], ["O", 0.6448, 0.8861, 0.8989], ["Ta", 0.4857, 0.1594, 0.7698], ["O", 0.9291, 0.0792, 0.8575], ["Ta", 0.3449, 0.0001, 0.9394], ["O", 0.4695, 0.9773, 0.9624], ["N", 0.315, 0.1716, 0.7915], ["O", 0.4305, 0.024, 0.8025], ["O", 0.1866, 0.6402, 0.8805], ["O", 0.5653, 0.1478, 0.8552], ["Ta", 0.8399, 0.3472, 0.9414], ["O", 0.2019, 0.2868, 0.7481], ["O", 0.9151, 0.6466, 0.6945], ["Ta", 0.6593, 0.4434, 0.7351], ["O", 0.5206, 0.4852, 0.8027], ["O", 0.4339, 0.3139, 0.9014], ["O", 0.2969, 0.9687, 0.8644], ["O", 0.3479, 0.1541, 0.641], ["O", 0.1652, 0.8589, 0.962], ["O", 0.3477, 0.784, 0.7471], ["Sc", 0.7435, 0.9183, 0.8611], ["O", 0.9687, 0.994, 0.6437], ["O", 0.3683, 0.863, 0.6883], ["Sc", 0.4858, 0.3299, 0.6662], ["O", 0.6485, 0.5799, 0.9136], ["O", 0.4795, 0.3149, 0.8453], ["O", 0.8348, 0.6506, 0.6411], ["O", 0.6371, 0.0997, 0.7753], ["O", 0.8398, 0.8338, 0.9151], ["O", 0.4594, 0.474, 0.6418], ["Ta", 0.0368, 0.4454, 0.8779], ["O", 0.2023, 0.3264, 0.8096], ["Ta", 0.6395, 0.442, 0.8235], ["Ta", 0.656, 0.1657, 0.7039], ["Ta", 0.2928, 0.8967, 0.7258], ["O", 0.4668, 0.6705, 0.6897], ["O", 0.2367, 0.9915, 0.6952], ["O", 0.8215, 0.6007, 0.8117], ["O", 0.1224, 0.4919, 0.7445], ["N", 0.359, 0.171, 0.9586], ["O", 0.1278, 0.4539, 0.917], ["O", 0.2843, 0.0141, 0.7542], ["O", 0.8652, 0.3506, 0.9008], ["O", 0.6509, 0.4517, 0.6937], ["Ta", 0.8254, 0.5137, 0.6655], ["O", 0.8696, 0.8784, 0.6974], ["O", 0.0527, 0.7513, 0.8494], ["O", 0.522, 0.1634, 0.6793], ["Ta", 0.0772, 0.3137, 0.7285], ["Ta", 0.855, 0.0085, 0.6717], ["O", 0.8603, 0.1603, 0.643], ["Ta", 0.8122, 0.2891, 0.779], ["Ta", 0.1335, 0.9933, 0.7837], ["Ta", 0.5172, 0.8385, 0.6695], ["O", 0.2974, 0.6441, 0.9623], ["O", 0.4633, 0.1114, 0.9098], ["Ta", 0.411, 0.1674, 0.8722], ["O", 0.8713, 0.6943, 0.9624], ["N", 0.6419, 0.3087, 0.7975], ["Ta", 0.6055, 0.083, 0.821], ["O", 0.9813, 0.4938, 0.9612], ["O", 0.4737, 0.959, 0.6409], ["O", 0.1573, 0.4438, 0.693], ["O", 0.1681, 0.9546, 0.913], ["O", 0.4791, 0.4734, 0.9607], ["N", 0.6722, 0.0033, 0.6903], ["O", 0.0928, 0.8166, 0.7946], ["Ta", 0.2773, 0.6337, 0.9232], ["O", 0.6765, 0.8635, 0.6447], ["O", 0.7328, 0.4855, 0.8628], ["Ta", 0.1041, 0.1872, 0.8409], ["Ta", 0.3259, 0.9905, 0.6616], ["O", 0.1098, 0.3466, 0.8618], ["Ta", 0.2568, 0.6208, 0.7695], ["Ta", 0.0057, 0.6346, 0.8155], ["O", 0.1897, 0.6435, 0.8041], ["Ta", 0.6382, 0.7548, 0.9237], ["O", 0.8176, 0.3282, 0.6853], ["O", 0.3724, 0.6739, 0.6424], ["O", 0.814, 0.2123, 0.8148], ["O", 0.9738, 0.4896, 0.8443], ["O", 0.9669, 0.4911, 0.643], ["O", 0.0999, 0.7735, 0.7306], ["Ta", 0.7947, 0.6418, 0.8859], ["O", 0.3725, 0.5512, 0.7712], ["O", 0.3544, 0.367, 0.6891], ["N", 0.7117, 0.305, 0.7389], ["O", 0.9149, 0.2349, 0.7507], ["Ta", 0.9324, 0.7857, 0.724], ["O", 0.7652, 0.7507, 0.8598], ["O", 0.0047, 0.9913, 0.9602], ["Ta", 0.3288, 0.4967, 0.6697], ["O", 0.978, 0.1778, 0.6942], ["O", 0.6181, 0.9302, 0.832], ["O", 0.642, 0.8116, 0.9608]]}, "structure_after_r2scan": {"lattice_angstrom": [[9.567, 5.524, 0.0], [-9.567, 5.524, 0.0], [0.0, 0.0, 46.498]], "sites_fractional": [["Ga", 0.9974, 0.5008, 0.603], ["Ga", 0.1653, 0.8329, 0.6018], ["Ga", 0.9978, 0.9995, 0.6046], ["Ga", 0.1687, 0.3389, 0.6027], ["Ga", 0.3371, 0.6677, 0.6035], ["Ga", 0.3334, 0.1661, 0.6014], ["Ga", 0.4966, 0.4992, 0.603], ["Ga", 0.6691, 0.8355, 0.6042], ["Ga", 0.4999, 0.9967, 0.6017], ["Ga", 0.6665, 0.3376, 0.6028], ["Ga", 0.8332, 0.6665, 0.6028], ["Ga", 0.8351, 0.1645, 0.6039], ["N", 0.1677, 0.6658, 0.5904], ["N", 0.3342, 0.9995, 0.5884], ["N", 0.1652, 0.1676, 0.5907], ["N", 0.3339, 0.5021, 0.5883], ["N", 0.5033, 0.8327, 0.5889], ["N", 0.4988, 0.3339, 0.5888], ["N", 0.6655, 0.6672, 0.5906], ["N", 0.833, 0.9991, 0.5892], ["N", 0.6678, 0.1682, 0.591], ["N", 0.8336, 0.501, 0.5884], ["N", 0.9992, 0.8348, 0.5896], ["N", 0.9986, 0.3342, 0.5897], ["Ga", 0.167, 0.6661, 0.5479], ["Ga", 0.3337, 1.0, 0.5469], ["Ga", 0.1658, 0.1666, 0.548], ["Ga", 0.3335, 0.5004, 0.5472], ["Ga", 0.5007, 0.8328, 0.5474], ["Ga", 0.5001, 0.3338, 0.5473], ["Ga", 0.6663, 0.667, 0.5481], ["Ga", 0.8331, 0.9997, 0.5477], ["Ga", 0.6673, 0.1672, 0.5481], ["Ga", 0.8336, 0.5003, 0.5472], ["Ga", 0.9996, 0.8338, 0.5477], ["Ga", 0.9996, 0.3335, 0.5478], ["N", 0.0, 0.5, 0.5338], ["N", 0.1667, 0.8333, 0.5338], ["N", 0.0, 0.0, 0.5338], ["N", 0.1667, 0.3333, 0.5338], ["N", 0.3333, 0.6667, 0.5338], ["N", 0.3333, 0.1667, 0.5338], ["N", 0.5, 0.5, 0.5338], ["N", 0.6667, 0.8333, 0.5338], ["N", 0.5, 0.0, 0.5338], ["N", 0.6667, 0.3333, 0.5338], ["N", 0.8333, 0.6667, 0.5338], ["N", 0.8333, 0.1667, 0.5338], ["Ga", 0.0, 0.5, 0.4917], ["Ga", 0.1667, 0.8333, 0.4917], ["Ga", 0.0, 0.0, 0.4917], ["Ga", 0.1667, 0.3333, 0.4917], ["Ga", 0.3333, 0.6667, 0.4917], ["Ga", 0.3333, 0.1667, 0.4917], ["Ga", 0.5, 0.5, 0.4917], ["Ga", 0.6667, 0.8333, 0.4917], ["Ga", 0.5, 0.0, 0.4917], ["Ga", 0.6667, 0.3333, 0.4917], ["Ga", 0.8333, 0.6667, 0.4917], ["Ga", 0.8333, 0.1667, 0.4917], ["N", 0.1667, 0.6667, 0.4779], ["N", 0.3333, 1.0, 0.4779], ["N", 0.1667, 0.1667, 0.4779], ["N", 0.3333, 0.5, 0.4779], ["N", 0.5, 0.8333, 0.4779], ["N", 0.5, 0.3333, 0.4779], ["N", 0.6667, 0.6667, 0.4779], ["N", 0.8333, 1.0, 0.4779], ["N", 0.6667, 0.1667, 0.4779], ["N", 0.8333, 0.5, 0.4779], ["N", 0.0, 0.8333, 0.4779], ["N", 1.0, 0.3333, 0.4779], ["Ga", 0.1667, 0.6667, 0.4358], ["Ga", 0.3333, 1.0, 0.4358], ["Ga", 0.1667, 0.1667, 0.4358], ["Ga", 0.3333, 0.5, 0.4358], ["Ga", 0.5, 0.8333, 0.4358], ["Ga", 0.5, 0.3333, 0.4358], ["Ga", 0.6667, 0.6667, 0.4358], ["Ga", 0.8333, 1.0, 0.4358], ["Ga", 0.6667, 0.1667, 0.4358], ["Ga", 0.8333, 0.5, 0.4358], ["Ga", 0.0, 0.8333, 0.4358], ["Ga", 1.0, 0.3333, 0.4358], ["N", 0.0, 0.5, 0.4221], ["N", 0.1667, 0.8333, 0.4221], ["N", 0.0, 0.0, 0.4221], ["N", 0.1667, 0.3333, 0.4221], ["N", 0.3333, 0.6667, 0.4221], ["N", 0.3333, 0.1667, 0.4221], ["N", 0.5, 0.5, 0.4221], ["N", 0.6667, 0.8333, 0.4221], ["N", 0.5, 0.0, 0.4221], ["N", 0.6667, 0.3333, 0.4221], ["N", 0.8333, 0.6667, 0.4221], ["N", 0.8333, 0.1667, 0.4221], ["Ga", 0.0, 0.5, 0.38], ["Ga", 0.1667, 0.8333, 0.38], ["Ga", 0.0, 0.0, 0.38], ["Ga", 0.1667, 0.3333, 0.38], ["Ga", 0.3333, 0.6667, 0.38], ["Ga", 0.3333, 0.1667, 0.38], ["Ga", 0.5, 0.5, 0.38], ["Ga", 0.6667, 0.8333, 0.38], ["Ga", 0.5, 0.0, 0.38], ["Ga", 0.6667, 0.3333, 0.38], ["Ga", 0.8333, 0.6667, 0.38], ["Ga", 0.8333, 0.1667, 0.38], ["N", 0.1667, 0.6667, 0.3662], ["N", 0.3333, 1.0, 0.3662], ["N", 0.1667, 0.1667, 0.3662], ["N", 0.3333, 0.5, 0.3662], ["N", 0.5, 0.8333, 0.3662], ["N", 0.5, 0.3333, 0.3662], ["N", 0.6667, 0.6667, 0.3662], ["N", 0.8333, 1.0, 0.3662], ["N", 0.6667, 0.1667, 0.3662], ["N", 0.8333, 0.5, 0.3662], ["N", 0.0, 0.8333, 0.3662], ["N", 1.0, 0.3333, 0.3662], ["H", 0.3333, 1.0, 0.3443], ["H", 0.1667, 0.1667, 0.3443], ["H", 0.3333, 0.5, 0.3443], ["H", 0.5, 0.8333, 0.3443], ["H", 0.6667, 0.6667, 0.3443], ["H", 0.6667, 0.1667, 0.3443], ["H", 0.8333, 0.5, 0.3443], ["H", 0.0, 0.8333, 0.3443], ["H", 1.0, 0.3333, 0.3443], ["Ga", 0.0002, 0.5035, 0.0005], ["Ga", 0.166, 0.836, 0.0014], ["Ga", 0.9998, 0.9982, 0.9992], ["Ga", 0.1678, 0.3341, 0.0064], ["Ga", 0.3316, 0.6682, 0.0003], ["Ga", 0.3362, 0.1658, 0.9991], ["Ga", 0.5011, 0.4973, 0.9995], ["Ga", 0.6646, 0.83, 0.9994], ["Ga", 0.4987, 0.9979, 0.0014], ["Ga", 0.6672, 0.3342, 0.9974], ["Ga", 0.8375, 0.6683, 0.0006], ["Ga", 0.8315, 0.1649, 0.9992], ["N", 0.1655, 0.6676, 0.0142], ["N", 0.3336, 0.0009, 0.0151], ["N", 0.168, 0.1668, 0.0133], ["N", 0.3356, 0.5016, 0.0137], ["N", 0.4998, 0.8306, 0.0141], ["N", 0.5023, 0.3325, 0.0139], ["N", 0.6668, 0.6646, 0.0133], ["N", 0.8322, 0.9994, 0.0126], ["N", 0.6671, 0.1677, 0.0132], ["N", 0.8317, 0.4983, 0.0139], ["N", 0.0006, 0.8358, 0.0154], ["N", 0.9998, 0.3334, 0.0137], ["Ga", 0.1663, 0.6672, 0.0559], ["Ga", 0.3333, 0.0002, 0.0561], ["Ga", 0.1671, 0.1647, 0.056], ["Ga", 0.3356, 0.5018, 0.0563], ["Ga", 0.5003, 0.8333, 0.0558], ["Ga", 0.501, 0.333, 0.0553], ["Ga", 0.6671, 0.6664, 0.0553], ["Ga", 0.8331, 0.9997, 0.0551], ["Ga", 0.6664, 0.1676, 0.0552], ["Ga", 0.832, 0.4994, 0.0555], ["Ga", 0.0, 0.8334, 0.0562], ["Ga", 0.9983, 0.3333, 0.0563], ["N", 0.0, 0.5, 0.0696], ["N", 0.1667, 0.8333, 0.0696], ["N", 0.0, 0.0, 0.0696], ["N", 0.1667, 0.3333, 0.0696], ["N", 0.3333, 0.6667, 0.0696], ["N", 0.3333, 0.1667, 0.0696], ["N", 0.5, 0.5, 0.0696], ["N", 0.6667, 0.8333, 0.0696], ["N", 0.5, 0.0, 0.0696], ["N", 0.6667, 0.3333, 0.0696], ["N", 0.8333, 0.6667, 0.0696], ["N", 0.8333, 0.1667, 0.0696], ["Ga", 0.0, 0.5, 0.1117], ["Ga", 0.1667, 0.8333, 0.1117], ["Ga", 0.0, 0.0, 0.1117], ["Ga", 0.1667, 0.3333, 0.1117], ["Ga", 0.3333, 0.6667, 0.1117], ["Ga", 0.3333, 0.1667, 0.1117], ["Ga", 0.5, 0.5, 0.1117], ["Ga", 0.6667, 0.8333, 0.1117], ["Ga", 0.5, 0.0, 0.1117], ["Ga", 0.6667, 0.3333, 0.1117], ["Ga", 0.8333, 0.6667, 0.1117], ["Ga", 0.8333, 0.1667, 0.1117], ["N", 0.1667, 0.6667, 0.1255], ["N", 0.3333, 1.0, 0.1255], ["N", 0.1667, 0.1667, 0.1255], ["N", 0.3333, 0.5, 0.1255], ["N", 0.5, 0.8333, 0.1255], ["N", 0.5, 0.3333, 0.1255], ["N", 0.6667, 0.6667, 0.1255], ["N", 0.8333, 1.0, 0.1255], ["N", 0.6667, 0.1667, 0.1255], ["N", 0.8333, 0.5, 0.1255], ["N", 0.0, 0.8333, 0.1255], ["N", 1.0, 0.3333, 0.1255], ["Ga", 0.1667, 0.6667, 0.1676], ["Ga", 0.3333, 1.0, 0.1676], ["Ga", 0.1667, 0.1667, 0.1676], ["Ga", 0.3333, 0.5, 0.1676], ["Ga", 0.5, 0.8333, 0.1676], ["Ga", 0.5, 0.3333, 0.1676], ["Ga", 0.6667, 0.6667, 0.1676], ["Ga", 0.8333, 1.0, 0.1676], ["Ga", 0.6667, 0.1667, 0.1676], ["Ga", 0.8333, 0.5, 0.1676], ["Ga", 0.0, 0.8333, 0.1676], ["Ga", 1.0, 0.3333, 0.1676], ["N", 0.0, 0.5, 0.1813], ["N", 0.1667, 0.8333, 0.1813], ["N", 0.0, 0.0, 0.1813], ["N", 0.1667, 0.3333, 0.1813], ["N", 0.3333, 0.6667, 0.1813], ["N", 0.3333, 0.1667, 0.1813], ["N", 0.5, 0.5, 0.1813], ["N", 0.6667, 0.8333, 0.1813], ["N", 0.5, 0.0, 0.1813], ["N", 0.6667, 0.3333, 0.1813], ["N", 0.8333, 0.6667, 0.1813], ["N", 0.8333, 0.1667, 0.1813], ["Ga", 0.0, 0.5, 0.2234], ["Ga", 0.1667, 0.8333, 0.2234], ["Ga", 0.0, 0.0, 0.2234], ["Ga", 0.1667, 0.3333, 0.2234], ["Ga", 0.3333, 0.6667, 0.2234], ["Ga", 0.3333, 0.1667, 0.2234], ["Ga", 0.5, 0.5, 0.2234], ["Ga", 0.6667, 0.8333, 0.2234], ["Ga", 0.5, 0.0, 0.2234], ["Ga", 0.6667, 0.3333, 0.2234], ["Ga", 0.8333, 0.6667, 0.2234], ["Ga", 0.8333, 0.1667, 0.2234], ["N", 0.1667, 0.6667, 0.2372], ["N", 0.3333, 1.0, 0.2372], ["N", 0.1667, 0.1667, 0.2372], ["N", 0.3333, 0.5, 0.2372], ["N", 0.5, 0.8333, 0.2372], ["N", 0.5, 0.3333, 0.2372], ["N", 0.6667, 0.6667, 0.2372], ["N", 0.8333, 1.0, 0.2372], ["N", 0.6667, 0.1667, 0.2372], ["N", 0.8333, 0.5, 0.2372], ["N", 0.0, 0.8333, 0.2372], ["N", 1.0, 0.3333, 0.2372], ["H", 0.3333, 1.0, 0.2591], ["H", 0.1667, 0.1667, 0.2591], ["H", 0.3333, 0.5, 0.2591], ["H", 0.5, 0.8333, 0.2591], ["H", 0.6667, 0.6667, 0.2591], ["H", 0.6667, 0.1667, 0.2591], ["H", 0.8333, 0.5, 0.2591], ["H", 0.0, 0.8333, 0.2591], ["H", 1.0, 0.3333, 0.2591], ["N", 0.675, 0.3408, 0.9548], ["Ta", 0.3532, 0.355, 0.7831], ["Ta", 0.1645, 0.8056, 0.8839], ["O", 0.4444, 0.6331, 0.913], ["O", 0.0471, 0.0456, 0.8096], ["O", 0.1799, 0.8533, 0.6409], ["Ta", 0.9979, 0.8415, 0.9381], ["N", 0.4889, 0.3402, 0.751], ["O", 0.1737, 0.381, 0.6413], ["O", 0.4974, 0.0622, 0.7305], ["O", 0.2294, 0.1527, 0.8618], ["O", 0.9407, 0.4763, 0.785], ["O", 0.3055, 0.818, 0.9166], ["Sc", 0.9925, 0.3356, 0.6643], ["O", 0.785, 0.6455, 0.7446], ["O", 0.0139, 0.9392, 0.7504], ["O", 0.6633, 0.3727, 0.6414], ["N", 0.9814, 0.6964, 0.9051], ["Ta", 0.4982, 0.3294, 0.9385], ["O", 0.8355, 0.1908, 0.9598], ["O", 0.6534, 0.888, 0.8984], ["Ta", 0.4924, 0.1603, 0.7696], ["O", 0.9353, 0.0826, 0.8576], ["Ta", 0.3488, 0.997, 0.9391], ["O", 0.472, 0.9761, 0.9629], ["N", 0.3206, 0.1727, 0.7915], ["O", 0.4351, 0.0285, 0.8031], ["O", 0.1935, 0.6389, 0.8808], ["O", 0.5732, 0.1509, 0.856], ["Ta", 0.841, 0.3404, 0.9409], ["O", 0.2046, 0.2824, 0.7483], ["O", 0.9154, 0.6415, 0.6951], ["Ta", 0.665, 0.4442, 0.7351], ["O", 0.5267, 0.4851, 0.8025], ["O", 0.4355, 0.3167, 0.9008], ["O", 0.3073, 0.9702, 0.8661], ["O", 0.3485, 0.1525, 0.6411], ["O", 0.1706, 0.8593, 0.9623], ["O", 0.3496, 0.782, 0.7469], ["Sc", 0.75, 0.9199, 0.8603], ["O", 0.9719, 0.9933, 0.6437], ["O", 0.3699, 0.8608, 0.6883], ["Sc", 0.487, 0.3277, 0.6663], ["O", 0.6583, 0.5833, 0.9129], ["O", 0.4837, 0.3162, 0.845], ["O", 0.8356, 0.6495, 0.6417], ["O", 0.6405, 0.0984, 0.776], ["O", 0.8483, 0.8359, 0.9152], ["O", 0.461, 0.4725, 0.6419], ["Ta", 0.0419, 0.4423, 0.878], ["O", 0.2078, 0.3268, 0.8096], ["Ta", 0.6459, 0.4425, 0.8232], ["Ta", 0.6573, 0.1635, 0.7037], ["Ta", 0.2951, 0.8955, 0.7258], ["O", 0.4676, 0.6682, 0.6899], ["O", 0.2417, 0.9924, 0.6955], ["O", 0.8287, 0.5996, 0.8119], ["O", 0.123, 0.4858, 0.7444], ["N", 0.3591, 0.1662, 0.959], ["O", 0.1318, 0.4524, 0.9171], ["O", 0.2898, 0.0127, 0.7545], ["O", 0.869, 0.3462, 0.9004], ["O", 0.6517, 0.4484, 0.6938], ["Ta", 0.8266, 0.5113, 0.6657], ["O", 0.8709, 0.8771, 0.6974], ["O", 0.0589, 0.7499, 0.8495], ["O", 0.5227, 0.1607, 0.6793], ["Ta", 0.0806, 0.3092, 0.7284], ["Ta", 0.8566, 0.0058, 0.6716], ["O", 0.8614, 0.1591, 0.643], ["Ta", 0.8183, 0.2853, 0.7788], ["Ta", 0.1382, 0.9922, 0.7835], ["Ta", 0.5164, 0.8348, 0.6694], ["O", 0.299, 0.641, 0.962], ["O", 0.4728, 0.1232, 0.9114], ["Ta", 0.4172, 0.1717, 0.8722], ["O", 0.8784, 0.6944, 0.9626], ["N", 0.6486, 0.3083, 0.7977], ["Ta", 0.6099, 0.0849, 0.8214], ["O", 0.9796, 0.4863, 0.9613], ["O", 0.4751, 0.9579, 0.6409], ["O", 0.1597, 0.4412, 0.6929], ["O", 0.1734, 0.9525, 0.9134], ["O", 0.485, 0.4645, 0.9606], ["N", 0.6731, 0.0017, 0.69], ["O", 0.0985, 0.8171, 0.7952], ["Ta", 0.2834, 0.6322, 0.9226], ["O", 0.6777, 0.8608, 0.6449], ["O", 0.7371, 0.4847, 0.863], ["Ta", 0.1105, 0.1871, 0.8408], ["Ta", 0.3276, 0.9885, 0.6615], ["O", 0.1196, 0.3474, 0.8621], ["Ta", 0.2586, 0.6179, 0.7688], ["Ta", 0.0128, 0.6321, 0.8153], ["O", 0.1955, 0.6425, 0.8039], ["Ta", 0.6449, 0.7546, 0.9228], ["O", 0.8187, 0.3269, 0.6854], ["O", 0.3731, 0.6726, 0.6424], ["O", 0.8193, 0.2093, 0.8148], ["O", 0.9816, 0.4904, 0.8445], ["O", 0.9682, 0.4889, 0.6432], ["O", 0.102, 0.7719, 0.7307], ["Ta", 0.8038, 0.644, 0.8851], ["O", 0.3752, 0.55, 0.7712], ["O", 0.3572, 0.3665, 0.6896], ["N", 0.715, 0.3041, 0.7393], ["O", 0.9191, 0.2293, 0.7509], ["Ta", 0.9342, 0.7846, 0.724], ["O", 0.7756, 0.7551, 0.8594], ["O", 0.0091, 0.991, 0.9605], ["Ta", 0.3306, 0.4947, 0.6698], ["O", 0.9784, 0.1737, 0.694], ["O", 0.6186, 0.9307, 0.8327], ["O", 0.6453, 0.8064, 0.9605]]}, "definitions": "The barrier for holes is the channel's valence edge less the insulator's, and that for electrons is the insulator's conduction edge less the channel's. By our own rule, the glass's valence edge passes over one filled level for every 20 anions, which in oxides usually puts it 0.2 to 0.7 eV under the highest, and with nitrogen can put it further. Its conduction edge passes over up to as many empty levels that are spread over fewer than ten atoms.", "run_times": ["r²SCAN and HSE06 on the channel's crystal (4 atoms): 11 s on 16 vCPUs (Intel Xeon).", "melt, quench and vibrations of the glass with PET-MAD, 6 runs (99 atoms): 1,465 to 2,096 s each on 4 vCPUs (AMD EPYC, Intel Xeon).", "r²SCAN relaxation of the glass in the DFT code, 6 runs (99 atoms): 204 to 441 s each on 16 vCPUs (AMD EPYC, Intel Xeon).", "levels of the glass in the DFT code, once with HSE06 and twice with dielectric-dependent PBE0, 6 runs (99 atoms): 204 to 468 s each on 16 vCPUs (AMD EPYC, Intel Xeon).", "melt and quench of the insulator on the channel with PET-MAD, 10 runs (282 atoms): 781 to 1,865 s each on 16 vCPUs (AMD EPYC, Intel Xeon).", "r²SCAN relaxation of the stack in the DFT code, 10 runs (372 atoms): 482 to 1,042 s each on 16 vCPUs (AMD EPYC, Intel Xeon)."]}